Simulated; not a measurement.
{"title": "Diffusion of Nb through CuAl₂, by Al vacancies", "series": ["Guests in CuAl₂, on the Al site", "Nb in intermetallic compounds, on a host atom's site"], "method": "Plane-wave PAW DFT in our DFT code, in a neutral periodic cell of the ideal crystal, of fixed size, at 0 K, with no zero-point energy or spin–orbit coupling. The learned potential PET-MAD-S 1.6 proposed starting structures, and gives none of the values. r²SCAN relaxed them with quicker settings: a 2×2×2 k-mesh, a smearing of 0.2 eV, coarser grids, larger cores for a host's late metals, and plane waves that fade out around 390 eV. r²SCAN's energies are single points at those structures, on a 6×6×5 mesh (interpolated from a coarser one) with that cutoff at 450 eV and a search for lower electronic and magnetic states, and are extrapolated from a smearing of 0.1 eV to none. PBEsol, RPBE and optB86b-vdW gave single points on the coarse mesh, with spin only where r²SCAN has moments and with those structures stretched to each one's own lattice, and take r²SCAN's correction for the mesh. As a second code, VASP repeated r²SCAN's single points on the coarse mesh, at 600 eV and with its own PAW datasets, and takes the same correction. It's left out where its run seems to have lost the guest's moment, or didn't converge.", "search": "The potential found 22 forms and tried 139 paths between them. r²SCAN then made 28 relaxations, screened the saddles that could matter by single points, and made 19 climbing-image elastic bands, from bent starts. No saddle's vibrations were calculated. The search allows one vacancy, within 5.6 Å of the guest, and at most one host atom on a wrong site, so it leaves out clusters of vacancies. This is diffusion through the perfect lattice, while in a real film grain boundaries are often much faster.", "definitions": "The migration barrier is the highest saddle of the lowest path found on which the guest can travel without end, over the defect's lowest form. The pair has to travel as a whole, so the vacancy must also get round the guest, or leave it and come back. A binding energy is positive where the two attract. The activation energies are the highest saddle over the lone guest on its site, with and without the cost of making the vacancy, and hold at low temperature while few guests are paired. But where a vacancy costs less than the binding energy, most guests on these sites are paired in equilibrium, so the one with equilibrium vacancies counts from the pair, and equals the migration barrier. Clusters aren't allowed for. A guest that prefers another sort of site has to pay that difference too. A removed host atom goes to a reservoir at either of two limits. Each is where the host meets that pure element (face-centred cubic Cu; face-centred cubic Al) or, if that comes first, where the other element's vacancies cost nothing. Each method has its own limits, which are named as in r²SCAN. These are outer bounds, which ignore antisites, the host's other compounds and any that the guest would form. A relaxation volume is by how much the defect would swell the crystal at a fixed shape (which the bulk modulus also assumes), and directions are on the conventional cell's three axes.", "known_errors": "Against measurements, the main method's activation energies with equilibrium vacancies, taken at a pure element's chemical potential or midway between the two and not at these records' narrower limits, were 51% off on average (2.25 eV, and at worst 101% too high, for Mo in MoSi₂) for 10 cases in TiC, ZrC, NbC, NiAl, MoSi₂, TiSi₂, CoSi₂ and TiN, and 9 were too high. That misses our mark for the values. The other functionals erred alike. The cell's size and the search's limits explain a part. The rest, which wasn't tested, is probably that real samples are off stoichiometry, and diffuse by clusters of defects or along boundaries. So diffusion in a real film may be many decades faster. The barrier wasn't checked apart from the other terms. In tests, a final mesh 1.6 times as dense moved 9 barriers by 0.01 eV on average (0.4% of their size, and 0.03 eV at most), and 21 vacancies' formation energies by 0.03 eV on average (1.4% of their size, and 0.13 eV at most). Cells of twice the size moved 14 barriers by 0.09 eV on average (3.0% of their size, and 0.39 eV at most), and 12 vacancies' formation energies by 0.07 eV on average (2.3% of their size, and 0.29 eV at most). VASP in our DFT code's place moved 7 barriers by 0.01 eV on average (0.3% of their size, and 0.02 eV at most), and 4 vacancies' formation energies by 0.01 eV on average (0.3% of their size, and 0.02 eV at most). The search can miss a lower path or form. Of 53 routes that a test searched again, twice as hard and with other potentials, 4 ended with a saddle or a resting form over 0.1 eV lower, and 2 with one that much higher, by up to 23% of the barrier. Binding energies are less sure in proportion. The denser mesh moved 7 of them by 0.03 eV on average (9% of their size, and 0.06 eV at most), and the larger cells moved 10 by 0.04 eV (10%, and 0.14 eV at most).", "host": {"name": "CuAl₂", "structure": "the θ phase", "space_group": "I4/mcm (140)", "r²SCAN lattice constants, Å": [6.001, 6.001, 4.801], "r²SCAN bulk modulus, GPa": 114, "supercell": "96 sites, at least 12 Å from their images", "formation energy, eV per atom": {"r²SCAN": -0.16, "PBEsol": -0.17, "RPBE": -0.15, "optB86b-vdW": -0.16, "r²SCAN in VASP": -0.16}, "r²SCAN mean Bader charges, e": {"Cu": -2.1, "Al": 1.06}, "r²SCAN chemical potentials, in eV from the pure elements'": {"Cu-rich": {"Cu": 0.0, "Al": -0.24}, "Al-rich": {"Cu": -0.48, "Al": 0.0}}}, "values": {"migration barrier, eV": {"r²SCAN": 1.7, "PBEsol": 1.62, "RPBE": 1.51, "optB86b-vdW": 1.53, "r²SCAN in VASP": 1.7}, "vacancy's formation energy, eV": {"against pure Al": {"r²SCAN": 1.33, "PBEsol": 1.5, "RPBE": 1.3, "optB86b-vdW": 1.4, "r²SCAN in VASP": 1.34}, "Cu-rich": {"r²SCAN": 1.09, "PBEsol": 1.24, "RPBE": 1.07, "optB86b-vdW": 1.16, "r²SCAN in VASP": 1.1}, "Al-rich": {"r²SCAN": 1.33, "PBEsol": 1.5, "RPBE": 1.3, "optB86b-vdW": 1.4, "r²SCAN in VASP": 1.34}}, "activation energy with equilibrium vacancies, eV": {"Cu-rich": {"r²SCAN": 1.89, "PBEsol": 1.93, "RPBE": 1.78, "optB86b-vdW": 1.83, "r²SCAN in VASP": 1.91}, "Al-rich": {"r²SCAN": 2.13, "PBEsol": 2.19, "RPBE": 2.0, "optB86b-vdW": 2.07, "r²SCAN in VASP": 2.15}}, "binding energy of the lowest pair, eV": {"r²SCAN": 0.9, "PBEsol": 0.93, "RPBE": 0.81, "optB86b-vdW": 0.85, "r²SCAN in VASP": 0.9}, "activation energy at a fixed concentration of vacancies, eV": {"r²SCAN": 0.8, "PBEsol": 0.69, "RPBE": 0.7, "optB86b-vdW": 0.68, "r²SCAN in VASP": 0.81}, "r²SCAN binding energy of a pair 4.88 Å apart, partly with the quicker settings, eV": 0.02, "the path's highest hop that moves the guest": {"in which": "the guest moves 2.83 Å", "its top over the lowest pair, eV": {"r²SCAN": 1.7, "PBEsol": 1.55, "RPBE": 1.47, "optB86b-vdW": 1.48, "r²SCAN in VASP": 1.7}}, "directions": "That barrier is for travel within the (1 1 0) plane or any equivalent. A vacancy that goes further than 5.6 Å from the guest wasn't tried, and might open more directions at that barrier.", "migration barrier in all three dimensions (an upper bound), eV": {"r²SCAN": 3.22, "PBEsol": 3.14, "RPBE": 2.8, "optB86b-vdW": 2.94}, "agreement": "r²SCAN, PBEsol, RPBE and optB86b-vdW put the migration barrier from 1.51 to 1.70 eV, a spread of 11% of r²SCAN's value."}, "rates": {"about": "Each is log₁₀ of a rate in s⁻¹, as ν exp(−E/kT) with that functional's energy. ν is 2.2 THz, the frequency in a sine-shaped well of the limiting hop's r²SCAN height, length and mass. That leaves out the entropy and the number of equivalent hops, which can add two or more decades, and an error of 0.1 eV is 0.75 decades at 400 °C.", "one pair's passages over the highest saddle": {"100 °C": {"r²SCAN": -10.7, "PBEsol": -9.5, "RPBE": -8.1, "optB86b-vdW": -8.3}, "400 °C": {"r²SCAN": -0.4, "PBEsol": 0.2, "RPBE": 1.0, "optB86b-vdW": 0.9}, "800 °C": {"r²SCAN": 4.3, "PBEsol": 4.7, "RPBE": 5.2, "optB86b-vdW": 5.2}}}, "the lowest form, in r²SCAN": {"form": "The guest lies off the sites, 1.35 Å from the nearest. Empty sites: Al (1.3 Å from the guest), Al (1.4 Å from the guest).", "guest's nearest atoms' distances, Å": {"Al": [2.81, 2.81, 2.81, 2.81, 2.93, 2.94, 3.54, 3.54, 3.56, 3.56], "Cu": [3.18, 3.18, 3.18, 3.18, 3.18, 3.18, 3.18, 3.18]}, "guest's Bader charge, e": 0.59, "guest's Bader volume, Å³": 19.4, "guest's moment, μB": 0.0, "relaxation volume, Å³": -11.0, "atoms around the guest (x y z from it, Å)": "Al -0.96 -0.96 2.46; Al 0.96 0.96 2.46; Al -0.96 -0.96 -2.46; Al 0.96 0.96 -2.46; Al -2.08 -2.07 0.00; Al 2.07 2.08 0.00; Cu 2.95 0.03 1.18; Cu -2.95 -0.03 1.18; Cu 0.03 2.95 -1.18; Cu -2.95 -0.03 -1.18; Cu -0.03 -2.96 1.18; Cu -0.03 -2.96 -1.18; Cu 0.03 2.96 1.18; Cu 2.96 0.03 -1.18"}, "the highest saddle, in r²SCAN": {"on a hop in which": "the guest moves 2.83 Å", "guest's nearest atoms' distances, Å": {"Cu": [2.51, 2.51, 3.2, 3.2, 3.21, 3.21], "Al": [2.78, 2.78, 2.78, 2.78, 3.17, 3.19]}, "guest's Bader charge, e": 0.55, "guest's Bader volume, Å³": 18.8, "guest's moment, μB": 0.0, "relaxation volume, Å³": -4.2, "atoms around the guest (x y z from it, Å)": "Cu -1.78 -1.77 -0.01; Cu 1.77 1.78 -0.01; Al 0.47 -2.46 -1.22; Al 2.46 -0.47 -1.22; Al -2.46 0.47 1.20; Al -0.47 2.46 1.20; Al 2.09 -2.09 1.15; Al -2.10 2.10 -1.17; Cu 1.56 1.53 2.34; Cu -1.53 -1.56 2.34; Cu 1.52 1.57 -2.35; Cu -1.57 -1.52 -2.35; Al -0.42 0.42 3.30; Al 0.41 -0.41 -3.31"}, "path": {"about": "Energies here are r²SCAN's with the quicker settings, over form A, which is the lowest with the final ones. These hops can be repeated without end, and each round advances the guest by 2.4 Å along [0 0 1] on average.", "forms": {"A": {"energy, eV": 0.0, "form": "The guest lies off the sites, 1.35 Å from the nearest. Empty sites: Al (1.3 Å from the guest), Al (1.4 Å from the guest)."}, "B": {"energy, eV": 0.84, "form": "The guest is on a site of Al, 0.58 Å from its centre. Empty site: Al (5.3 Å from the guest)."}, "C": {"energy, eV": 0.88, "form": "The guest is on a site of Al, 0.58 Å from its centre. Empty site: Al (4.9 Å from the guest)."}, "D": {"energy, eV": 0.97, "form": "The guest is on a site of Al, 0.11 Å from its centre. Empty site: Al (2.8 Å from the guest)."}}, "hops": [{"from": "A", "to": "B", "in which": "an atom of Al moves 2.64 Å and an atom of Al moves 2.38 Å", "top, eV": 1.18}, {"from": "B", "to": "C", "in which": "an atom of Al moves 2.7 Å", "top, eV": 1.41}, {"from": "C", "to": "D", "in which": "an atom of Al moves 2.74 Å", "top, eV": 1.56}, {"from": "D", "to": "D", "in which": "the guest moves 2.83 Å", "top, eV": 1.7}, {"from": "D", "to": "C", "in which": "an atom of Al moves 2.74 Å", "top, eV": 1.56}, {"from": "C", "to": "B", "in which": "an atom of Al moves 2.7 Å", "top, eV": 1.41}, {"from": "B", "to": "A", "in which": "an atom of Al moves 2.64 Å and an atom of Al moves 2.38 Å", "top, eV": 1.18}]}, "run_times": ["r²SCAN relaxation of the perfect supercell, in our DFT code (96 atoms): 31 s on 16 vCPUs (AMD EPYC).", "r²SCAN single points at the full cutoff, on the fine mesh with a search for lower electronic states, and on the coarse mesh, in our DFT code, 8 runs (95 to 96 atoms): 381 to 1,481 s each on 16 vCPUs (AMD EPYC, AMD EPYC 9755, Intel Xeon, Intel Xeon 6975P-C).", "single points in PBEsol, RPBE, optB86b-vdW, in our DFT code, 4 runs (95 to 96 atoms): 53 to 1,390 s each on 8 vCPUs (AMD EPYC, AMD EPYC 9755).", "relaxations of a reference crystal or molecule in each functional, in our DFT code, 8 runs (1 to 6 atoms): 4 to 119 s each on 8 vCPUs (AMD EPYC).", "a search for forms and paths with the learned potential PET-MAD-S 1.6, which only proposes structures (95 atoms): 1,283 s on 8 vCPUs (AMD EPYC).", "a stretch of the search for the lowest path, which is many r²SCAN relaxations and elastic bands, in our DFT code, 7 runs (95 atoms): 1,884 to 6,780 s each on 16 vCPUs (AMD EPYC, Intel Xeon).", "a search for single sites' forms with the learned potential PET-MAD-S 1.6, which only proposes structures, 2 runs (95 to 96 atoms): 104 to 171 s each on 4 vCPUs (AMD EPYC, Intel Xeon).", "r²SCAN relaxations of one site, in our DFT code, 2 runs (95 to 96 atoms): 47 to 82 s each on 8 vCPUs (AMD EPYC)."]}